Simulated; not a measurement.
{"formula": "Sr6Bi3P", "space_group": "P2_1/c", "property": "orbital make-up of the electronic states", "method": {"name": "r²SCAN+rVV10, with Löwdin's projections of the states", "program": "our DFT code", "known_error": "In our tests on 61 crystals, our DFT code and VASP agreed within 0.05 eV on a centre and 1 point on a share nine times in ten, but another choice of orbitals often changes a share by 10 to 60% of itself, and typically moves a centre by 0.1 eV, or by 0.3 for an early metal's d and 0.7 for a metal's p."}, "notes": ["Our DFT code projects the states on free atoms' orbitals, made orthogonal by Löwdin's method, and our own script averages over energy, so counts and shares are approximate.", "A shell's centre is the mean energy of the middle 80% of its filled states, over all its element's atoms, and its marks are the means around their 10% and 90% points. Its count includes its share of the bonds, so a formally empty shell has one too.", "Energies are from the valence-band top, and states are counted down to −17 eV. A shell may have gaps between its marks, so its centre is a mean and needn't be a level. Weight in a distant band can pull a mark far out, and the centre too.", "The shares of the highest filled and the lowest empty state are means over any states that are degenerate with them. Those within 0.3 eV can differ, since a flatter band nearby can outweigh that state.", "The empty d shell of Sr is projected on for the shares, and not for the counts.", "The d shell of Sr is wide enough to take in part of the neighbours' states, so its weight in the filled states can be too high.", "These states are calculated without spin–orbit coupling, which would split Bi 6p, and could mix or swap the make-up of the band edges.", "The remaining notes are on the crystal's structure and ground state.", "The ground state's two gaps alone don't show whether spin–orbit coupling has inverted the bands.", "Without spin–orbit coupling, the gap in r²SCAN+rVV10 of a compound of Pb, Bi or Po can be far wider than the real one, as it is in PbTe and Bi₂Te₃.", "With spin–orbit coupling a gap in r²SCAN+rVV10 is usually too narrow, unless the bands are inverted, so it needn't be nearer the real one than the gap without."], "caution": "Some of these results are doubtful; see the notes after them.", "values": {"filled_shells": {"Bi 6s": {"electrons_per_atom": 1.8, "centre_eV": -9.55, "lower_mark_eV": -9.7, "upper_mark_eV": -9.4}, "Bi 6p": {"electrons_per_atom": 4.9, "centre_eV": -0.93, "lower_mark_eV": -2.0, "upper_mark_eV": -0.2}, "P 3p": {"electrons_per_atom": 5.0, "centre_eV": -1.38, "lower_mark_eV": -2.1, "upper_mark_eV": -0.6}}, "shares_within_0.3_eV_of_the_valence_band_top_percent": {"Bi 6p": 67, "Sr 4d": 26, "P 3p": 3, "the rest": 4}, "shares_within_0.3_eV_of_the_conduction_band_bottom_percent": {"Sr 4d": 24, "Bi 6s": 14, "Bi 6p": 10, "P 3p": 1, "the rest": 52}, "shares_of_the_highest_filled_state_percent": {"Bi 6p": 66, "Sr 4d": 28, "P 3p": 4, "the rest": 2}, "shares_of_the_lowest_empty_state_percent": {"Sr 4d": 17, "Bi 6s": 17, "Bi 6p": 4, "the rest": 62}}, "structure": {"cell": {"a": 8.052, "b": 8.641, "c": 13.958, "beta": 124.85}, "sites": [["Sr", "4e", 0.1342, 0.1791, 0.4374], ["Sr", "4e", 0.2561, 0.7014, 0.4299], ["Sr", "4e", 0.3984, 0.0655, 0.2611], ["Bi", "2a", 0, 0, 0], ["Bi", "4e", 0.2228, 0.078, 0.7478], ["P", "2d", 0.5, 0, 0.5]], "relaxed_in": "r²SCAN+rVV10", "starting_structure": "a calculated one from the Alexandria database"}, "ground_state": {"method": "r²SCAN+rVV10", "program": "our DFT code", "energy_above_hull_meV_per_atom": 54, "magnetic_order": "none"}, "notes_on_the_results": {"notes": ["At the conduction-band bottom the band is so light that few k-points lie near it, so the shares within 0.3 eV of it may be off by 10 points.", "The rest of the states lies in shells that aren't named, such as most elements' outer s, or in no orbital, as between the atoms. At the conduction-band bottom it is so large that the named shells are a poor description. Most metals' empty p shells aren't projected on, so their neighbours' counts and shares take in part of that weight."]}, "run_times": {"this_property": ["Our DFT code, r²SCAN+rVV10 single point with density of states, 2 runs (20 atoms, 48 k-points, 245-point k-mesh for the density of states): 98 s to 1.8 min each on 16 vCPUs (AMD EPYC).", "Of these, the runs added for the analysis of the shells (methods run: r²SCAN+rVV10) used 26 vCPU-minutes.", "Of these, the runs added for the analysis of the band edges (methods run: r²SCAN+rVV10) used 29 vCPU-minutes.", "A calculation may also rest on runs that weren't added for it."]}}